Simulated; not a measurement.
{"formula": "Ag2ZnSnTe4", "space_group": "I-4", "property": "self-trapping of a carrier as a small polaron", "of": {"carrier": "electron"}, "method": {"name": "r²SCAN+rVV10 supercell at one k-point, searched from several distortions in PBEsol, with the carrier's self-interaction avoided by taking its energy from an orbital of the distorted, neutral cell and its forces from a run with a twentieth of it", "program": "VASP 6.6.1, with our DFT code for the permittivities", "known_error": "In 34 cases in oxides and halides, of which only three were free holes, it agreed with measurement on whether a carrier traps itself."}, "notes": ["A starting distortion around a single atom was calculated for Sn, and for no other element.", "Only a few of the crystal's bonds and sites were distorted, so a trap elsewhere isn't ruled out.", "The values leave out spin–orbit coupling.", "The remaining notes are on the crystal's structure and ground state.", "The ground state's two gaps alone don't show whether spin–orbit coupling has inverted the bands.", "r²SCAN+rVV10 puts Cu's and Ag's filled d levels too high, so such a compound's gap is typically 0.6 to 1.1 eV too narrow, and can close.", "With spin–orbit coupling a gap in r²SCAN+rVV10 is usually too narrow, unless the bands are inverted, so it needn't be nearer the real one than the gap without."], "values": {"trapping_energy_eV": 0.0}, "structure": {"cell": {"a": 6.388, "c": 12.38}, "sites": [["Ag", "2a", 0, 0, 0], ["Ag", "2c", 0, 0.5, 0.25], ["Zn", "2b", 0, 0, 0.5], ["Sn", "2d", 0, 0.5, 0.75], ["Te", "8g", 0.241, 0.2419, 0.3806]], "relaxed_in": "r²SCAN+rVV10", "starting_structure": "a calculated one, made by putting other elements into a structure from the Materials Project or the Crystallography Open Database and relaxing it with the learned potential PET-OMat"}, "ground_state": {"method": "r²SCAN+rVV10", "program": "our DFT code", "energy_above_hull_meV_per_atom": 18, "magnetic_order": "none"}, "notes_on_the_results": {"notes": ["The supercell has 48 atoms, and its images lie 11.8 Å apart. In that cell, at one mean-value k-point, away from Γ, VASP relaxed one starting distortion with PBEsol, in which it never bound the electron, and then that one with r²SCAN+rVV10. In r²SCAN+rVV10, at that k-point, the undistorted cell's lowest empty orbital is 62% on Te, 26% on Sn and 11% on Ag, counting only what lies within spheres about the atoms, which would miss much of it if it is s-like.", "No self-trapped electron was found. From the likeliest starting structure it spread too far to count as localised in both functionals, even when the forces that it exerts on the atoms were artificially increased. So the trapping energy is given as 0. A large polaron, wider than the cell, isn't ruled out."]}, "run_times": {"this_property": ["Our DFT code, r²SCAN single point, 2 runs (8 atoms): 10 s (36 k-points) and 22 s (144 k-points) on 4 vCPUs.", "Our DFT code, r²SCAN single point with band energies, 2 runs (8 atoms, 5×5×5 k-mesh): 15 s (bands at 3 k-points) and 41 s (bands at 80 k-points) on 4 vCPUs.", "Our DFT code, r²SCAN DFPT permittivity and Born charges with their ground state (8 atoms, 32 k-points): 1.8 min on 16 vCPUs (AMD EPYC).", "Our DFT code, r²SCAN DFPT Γ-point phonons with their ground state (8 atoms, 32 k-points): 62 min on 4 vCPUs (Intel Xeon Platinum 8488C)."]}}